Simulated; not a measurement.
{"formula": "Eu2ScMoO6", "space_group": "P2_1/c", "property": "orbital make-up of the electronic states", "method": {"name": "r²SCAN+U (U = 2.7 eV on Mo), with Löwdin's projections of the states", "program": "our DFT code", "known_error": "In our tests on eleven compounds of Cr to Ni, VASP's U, which acts on other orbitals than our DFT code's, gave the d states 1 to 9 points more of the valence edge, in one made the lowest empty state another band's, and moved the d states' centre up by up to 0.4 eV and the anion's p down by up to 0.6 in the five where those were compared, while another choice of orbitals often changes a share by 10 to 60% of itself."}, "notes": ["Our DFT code projects the states on free atoms' orbitals, made orthogonal by Löwdin's method, and our own script averages over energy, so counts and shares are approximate.", "A shell's centre is the mean energy of the middle 80% of its filled states, over all its element's atoms, and its marks are the means around their 10% and 90% points. Its count includes its share of the bonds, so a formally empty shell has one too.", "What a shell has below the lowest energy that is counted, as in the 2s bands of N, O and F, is left out, so its count can be short.", "Energies are from the Fermi level, and states are counted down to −12 eV. A shell may have gaps between its marks, so its centre is a mean and needn't be a level. Weight in a distant band can pull a mark far out, and the centre too.", "The U lowers the filled states of the shell that it acts on and raises the empty ones, so these figures depend on its size.", "Densities of states are of both spins, and are converged to about 5%, except beside narrow peaks and in dips. Those at the Fermi level are averaged over about 0.1 eV, so beside a steep edge they take in its tail.", "The rest of the states lies in shells that aren't named, such as most elements' outer s, or in no orbital, as between the atoms. Most metals' empty p shells aren't projected on, so their neighbours' counts and shares take in part of that weight.", "The d shells of Eu and Sc are wide enough to take in part of the neighbours' states, so their weight in the filled states and at the Fermi level can be too high.", "These states are calculated without spin–orbit coupling, which would split Eu 4f.", "The remaining notes are on the crystal's structure and ground state.", "r²SCAN can make the volume of a compound of divalent Eu 5% too small. It also binds trivalent Eu too weakly, by about 0.6 eV for each Eu atom beyond its usual error, in our test against measurement.", "r²SCAN+U can choose the wrong magnetic order, or give one to a crystal that really has none."], "caution": "The crystal's structure or ground state is in some doubt; see the notes after the results.", "structure": {"cell": {"a": 5.594, "b": 5.757, "c": 9.674, "beta": 125.02}, "sites": [["Eu", "4e", 0.2614, 0.0471, 0.7513], ["Sc", "2a", 0, 0, 0], ["Mo", "2d", 0.5, 0, 0.5], ["O", "4e", 0.1636, 0.03, 0.2556], ["O", "4e", 0.2549, 0.6976, 0.0461], ["O", "4e", 0.3468, 0.2016, 0.049]], "relaxed_in": "r²SCAN+U (U = 2.7 eV on Mo)", "starting_structure": "a guess, made by putting other elements into another crystal's structure, and relaxing or resizing it with learned potentials"}, "values": {"filled_shells": {"Eu 5d": {"electrons_per_atom": 1.0, "centre_eV": -4.63, "lower_mark_eV": -6.2, "upper_mark_eV": -2.7}, "Eu 4f": {"electrons_per_atom": 6.5, "centre_eV": -0.69, "lower_mark_eV": -1.2, "upper_mark_eV": -0.3}, "Sc 3d": {"electrons_per_atom": 1.2, "centre_eV": -4.74, "lower_mark_eV": -6.2, "upper_mark_eV": -2.8}, "Mo 4d": {"electrons_per_atom": 3.7, "centre_eV": -4.54, "lower_mark_eV": -6.5, "upper_mark_eV": -0.8}, "O 2p": {"electrons_per_atom": 4.9, "centre_eV": -4.25, "lower_mark_eV": -6.0, "upper_mark_eV": -2.8}}, "states_at_the_fermi_level_per_eV_per_atom": 0.96, "mean_states_per_eV_per_atom_in_ranges_from_the_fermi_level": {"−1.5 to 0 eV": 1.0, "−0.3 to 0 eV": 0.33, "0 to 0.3 eV": 0.34, "0 to 1.5 eV": 0.13}, "shares_at_the_fermi_level_percent": {"Eu 4f": 91, "O 2p": 5, "Mo 4d": 2, "the rest": 1}, "states_at_the_fermi_level_per_eV_per_atom_of_its_element": {"Eu 5d": 0.019, "Eu 4f": 4.39, "Sc 3d": 0.021, "Mo 4d": 0.15, "O 2p": 0.084}}, "ground_state": {"method": "r²SCAN+U", "program": "our DFT code", "energy_above_hull_meV_per_atom": 0, "magnetic_order": "ferromagnetic", "kind_of_order_is_decided_in_this_method": false}, "notes_on_the_results": {"notes": ["Within 1.5 eV of the Fermi level the density of states, per eV and atom and averaged over about 0.1 eV, is highest (2.58) at −0.50 eV. It stays above half of that from −0.62 to −0.38 eV. Unaveraged, it is under 0.002, as in a gap or a very light band, from about +0.08 to +0.63 eV.", "The remaining notes are on the crystal's structure and ground state.", "One compound that might be among its lowest competing phases, Eu₄Mo₄O₁₁ (from the Materials Project, space group Pbam, with 76 atoms in its primitive cell), went uncalculated, so the energy above the hull may be too low.", "Its Eu has a moment of about 6 μB, which marks it as trivalent, or nearly so. The real trivalent ion has no moment in its ground state, since its orbital moment, which is left out here, cancels its spin. r²SCAN+U also puts its one empty majority-spin 4f level at or just above the Fermi level, which closes any real gap or makes it far too narrow.", "The magnetic order is undecided, since the lowest states are too close to rank with confidence.", "The electrons with a U may settle in several states, and this is the lowest that a search found in this cell.", "r²SCAN puts europium's filled 4f states too high, which often closes a gap, and then makes its magnetic order unreliable. In that functional the crystal's electrons nearly fill whole bands, so the real one may well be a semiconductor."]}, "run_times": {"this_property": ["Our DFT code, r²SCAN+U single point with density of states (20 atoms, 210 k-points, 1,296-point k-mesh for the density of states, spin-polarised): 7.2 min on 16 vCPUs (Intel Xeon)."]}}